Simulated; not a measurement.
{"formula": "Rb2K3InI6", "space_group": "C2/m", "property": "relaxed structure and formation energy", "method": {"name": "r²SCAN+rVV10", "program": "our DFT code"}, "notes": ["A learned potential took the relaxation's first steps, and DFT finished it. No distortion of lower symmetry was looked for, except any that an order of spins or orbitals brings, so the crystal may be unstable against one.", "The values with spin–orbit coupling rest on a further run, with no atom moved. All the others leave it out. In our tests on six compounds, our DFT code and VASP differed by 0.01 eV per atom on average in the coupling's effect on the formation energy.", "The hull is built from a list of measured and predicted phases of these elements, in the same method. Most of those were relaxed by a learned potential and then loosely by DFT, which in a few left the potential's cell as it was.", "A label such as K1 counts that element's sites, in the structure's order.", "The formation energy is relative to bcc Rb, bcc K, fcc In and solid I₂.", "Our list of phases has no other structure of this formula, so none was compared.", "The gap of a halide in r²SCAN+rVV10 is typically 25 to 35% too narrow, by our tests."], "values": {"formation_energy_eV_per_atom": -1.487, "energy_above_hull_meV_per_atom": 16, "cohesive_energy_eV_per_atom": 2.8, "band_gap_eV": 3.34, "gap_is_direct": true, "least_direct_gap_eV": 3.34, "density_g_per_cm3": 3.61, "volume_Å3_per_atom": 44.59, "magnetic_order": "none", "formation_energy_with_spin_orbit_eV_per_atom": -1.472, "band_gap_with_spin_orbit_eV": 3.24, "least_direct_gap_with_spin_orbit_eV": 3.24, "dimensions_of_bonding": 3, "is_polar": false, "nearest_neighbours_Å": {"K–I": 3.48, "In–I": 3.53, "Rb–I": 3.59}, "neighbours": {"Rb": "6 I at 3.59 to 3.63 Å [RbI₆ octahedron]", "K1": "6 I (2 at 3.49 and 4 at 3.56 Å) [KI₆ octahedron]", "K2": "6 I (2 at 3.48, 3 at 3.49 and 1 at 3.55 Å) [KI₆ octahedron]", "In": "6 I (2 at 3.53 and 4 at 3.54 Å) [InI₆ octahedron]", "I1": "3 K at 3.49 Å and 3 Rb (2 at 3.62 and 1 at 3.63 Å)", "I2": "3 K (2 at 3.48 and 1 at 3.55 Å), 1 In at 3.53 Å and 2 Rb at 3.60 Å", "I3": "3 K (1 at 3.49 and 2 at 3.56 Å), 2 In at 3.54 Å and 1 Rb at 3.59 Å"}, "lowest_mixture_of_other_formulas": [{"formula": "KI", "space_group": "Fm-3m", "share_of_atoms": 0.5, "formation_energy_eV_per_atom": -1.693, "structure_is_from": "the Materials Project"}, {"formula": "RbI", "space_group": "Fm-3m", "share_of_atoms": 0.333, "formation_energy_eV_per_atom": -1.71, "structure_is_from": "the Materials Project"}, {"formula": "InI", "space_group": "Cmcm", "share_of_atoms": 0.167, "formation_energy_eV_per_atom": -0.522, "structure_is_from": "the Materials Project"}], "energy_above_that_mixture_meV_per_atom": 16}, "structure": {"cell": {"a": 21.891, "b": 5.006, "c": 10.049, "beta": 103.67}, "sites": [["Rb", "4i", 0.3347, 0, 0.1694], ["K", "2a", 0, 0, 0], ["K", "4i", 0.3325, 0, 0.6659], ["In", "2c", 0, 0, 0.5], ["I", "4i", 0.1643, 0, 0.0899], ["I", "4i", 0.1657, 0, 0.5736], ["I", "4i", 0.4964, 0, 0.7465]], "relaxed_in": "r²SCAN+rVV10", "before_relaxation": {"source": "a calculated one from the Alexandria database", "space_group": "C2/m", "cell": {"a": 22.381, "b": 5.124, "c": 10.278, "beta": 103.47}, "sites": [["Rb", "4i", 0.3347, 0, 0.17], ["K", "2a", 0, 0, 0], ["K", "4i", 0.333, 0, 0.6661], ["In", "2c", 0, 0, 0.5], ["I", "4i", 0.1642, 0, 0.089], ["I", "4i", 0.1653, 0, 0.5737], ["I", "4i", 0.4969, 0, 0.7451]]}}, "notes_on_the_results": {"notes": ["Through its 6 I, In shares edges with 2 In. That count leaves out Rb and K.", "No moments survive from a start with parallel spins.", "The band gap is direct, at the zone-boundary point k = (1, 0, −0.5). The valence bands are as high at a point near k = (1, 0.1, −0.5), to within 0.01 eV. Here k is in the reciprocal axes of the conventional cell."], "on_the_method": {"known_error": "On compounds with a large volume per atom in our tests, it missed measured formation enthalpies by 0.06 eV per atom and volumes by 1.7% on average. Its competing phases and elements may have used any of our builds. Put on one zero, their energies agreed within 0.13 meV per atom in nine of ten, but about one magnetic run in fifty ended in another state."}}, "run_times": {"relaxation_and_ground_state": ["The learned potential PET-MAD, first guess at the structure, which DFT may not use (12 atoms): 12 s on 4 vCPUs (Intel Xeon).", "Our DFT code, r²SCAN+rVV10 single point, 2 runs (12 atoms): 12 s (15 k-points) and 27 s (25 k-points, spin-polarised) on 4 vCPUs (Intel Xeon).", "Our DFT code, r²SCAN+rVV10 relaxation, 2 runs (12 atoms): 7 s (25 k-points, 6 steps) and 8 s (80 k-points, 2 steps) on 16 vCPUs (AMD EPYC).", "Our DFT code, r²SCAN+rVV10 single point with band energies, 2 runs (12 atoms, 24 k-points): 8 s (bands at 63 k-points) and 9 s (bands at 15 k-points) on 16 vCPUs.", "Our DFT code, r²SCAN+rVV10 single point with band energies (12 atoms, 24 k-points, bands at 14 k-points): 29 s on 4 vCPUs (Intel Xeon).", "Our DFT code, r²SCAN+rVV10+SOC single point with band energies (12 atoms, 15 k-points, bands at 10 k-points): 25 s on 16 vCPUs (Intel Xeon).", "Together these used 21 vCPU-minutes."]}}